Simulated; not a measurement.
{"formula": "RbZnScBr6", "space_group": "P312", "property": "band gap", "method": {"name": "HSE06, without phonons or spin–orbit coupling, but for the values that name the coupling", "program": "dft"}, "notes": ["The change that spin–orbit coupling makes to the gap is from HSE06 made self-consistent with it.", "Coordinates of k are in the reciprocal axes of the conventional cell."], "structure": {"cell": {"a": 6.784, "c": 7.548}, "sites": [["Rb", "1a", 0, 0, 0], ["Zn", "1d", "1/3", "2/3", 0.5], ["Sc", "1f", "2/3", "1/3", 0.5], ["Br", "6l", 0.0038, 0.3704, 0.2994]], "relaxed_in": "r²SCAN+rVV10", "starting_structure": "a calculated one from the Alexandria database"}, "values": {"band_gap_eV": 4.27, "gap_type": "direct", "valence_top_at": "Γ", "conduction_bottom_at": "Γ", "least_direct_gap_eV": 4.27, "band_gap_with_spin_orbit_eV": 4.11, "least_direct_gap_with_spin_orbit_eV": 4.11}, "ground_state": {"method": "r²SCAN+rVV10", "program": "dft", "energy_above_hull_meV_per_atom": 52, "band_gap_eV": 3.36, "magnetic_order": "none"}, "notes_on_the_results": {"notes": ["The valence bands are as high at a point near k = (0, 0, 0.25), to within 0.01 eV."], "on_the_method": {"known_error": "In our tests on ten ionic halides to which it gave 4 to 6 eV, HSE06 was 1.1 to 2.6 eV narrower than the measured band gap."}}, "run_times": {"this_property": ["HSE06 single point with band energies (9 atoms, 3×3×3 k-mesh, bands at 7 k-points): 16 s on 16 vCPUs (Intel Xeon).", "r²SCAN+SOC single point with band energies (9 atoms, 3×3×3 k-mesh, with a search for the band edges over many further k-points): 11 s on 16 vCPUs (Intel Xeon).", "HSE06+SOC single point with band energies (9 atoms, 3×3×3 k-mesh, bands at 1 k-point): 59 s on 16 vCPUs (Intel Xeon).", "r²SCAN single point, 2 runs (9 atoms): 7 s (48 k-points) and 15 s (150 k-points) on 4 vCPUs (Intel Xeon).", "r²SCAN single point with band energies, 2 runs (9 atoms, 48 k-points): 13 s (bands at 10 k-points) and 15 s (bands at 33 k-points) on 4 vCPUs (Intel Xeon).", "Together these used 26 vCPU-minutes."]}}